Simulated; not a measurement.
{"formula": "BaCdIn2Cl6", "space_group": "R-3", "property": "band gap", "method": {"name": "HSE06, without phonons or spin–orbit coupling, but for the values that name the coupling", "program": "dft", "known_error": "In our tests on 31 oxides and halides of Zn, Cd, Ga, In, Ge, Sn or Sb, HSE06's gap was nearly always narrower than the measured one, by 0.55 eV on average."}, "notes": ["HSE06's band edges were sought on its k-mesh, at points where the ground state's bands lie at or near their edges, and where its own levels pointed to a narrower gap. So a place that symmetry doesn't fix is usually taken from those bands, and is only rough.", "Coordinates of k are in the reciprocal axes of the conventional cell."], "caution": "The crystal's structure or ground state is in some doubt; see the notes after the results.", "values": {"band_gap_eV": 3.88, "gap_type": "indirect", "valence_top_at": "zone-boundary point k = (0, 0, 1.5)", "conduction_bottom_at": "zone-boundary point k = (0, 0.5, 1)", "least_direct_gap_eV": 4.06, "least_direct_gap_at": "near k = (0, 0, 1.33)", "band_gap_with_spin_orbit_eV": 3.86}, "structure": {"cell": {"a": 8.01, "c": 16.743}, "sites": [["Ba", "3a", 0, 0, 0], ["Cd", "3b", 0, 0, 0.5], ["In", "6c", 0, 0, 0.274], ["Cl", "18f", 0.0429, 0.2808, 0.5931]], "relaxed_in": "r²SCAN+rVV10", "starting_structure": "a calculated one from the Alexandria database"}, "ground_state": {"method": "r²SCAN+rVV10", "program": "dft", "energy_above_hull_meV_per_atom": 83, "band_gap_eV": 3.34, "magnetic_order": "none"}, "notes_on_the_results": {"notes": ["The gap with spin–orbit coupling is HSE06's, less the 0.02 eV that the coupling takes from the gap in r²SCAN on this structure.", "The remaining notes are on the crystal's structure and ground state.", "The crystal's relaxation moved far from the starting structure.", "The crystal's relaxation began in space group R3 with 10 atoms in the primitive cell, and ended within 0.03 Å of the higher symmetry of space group R-3."]}, "run_times": {"this_property": ["HSE06 single point with band energies (10 atoms, 3×3×3 k-mesh, bands at 4 k-points): 64 s on 16 vCPUs (Intel Xeon).", "r²SCAN single point, 2 runs (10 atoms): 16 s (50 k-points) and 17 s (5×5×5 k-mesh) on 4 vCPUs (Intel Xeon).", "r²SCAN single point with band energies, 3 runs (10 atoms, 50 k-points): from 13 s (bands at 7 k-points) to 33 s (bands at 48 k-points) on 4 vCPUs (Intel Xeon), summing to 70 s.", "r²SCAN+SOC single point with band energies (10 atoms, 50 k-points, with a search for the band edges over many further k-points): 10 s on 16 vCPUs (AMD EPYC).", "Together these used 27 vCPU-minutes.", "Of these, the runs added for a study of the band edges with spin–orbit coupling (methods run: r²SCAN, r²SCAN+SOC) used 9.5 vCPU-minutes.", "A calculation may also rest on runs that weren't added for it."]}}